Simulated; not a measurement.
{"formula": "VCo4Ni2", "space_group": "P1", "property": "relaxed structure and formation energy", "method": {"name": "r²SCAN", "program": "dft", "known_error": "On magnetic metals in our tests, it missed measured formation enthalpies by 0.08 eV per atom and volumes by 2% on average. Its competing phases and elements may have used any of our builds. Put on one zero, their energies agreed within 0.13 meV per atom in nine of ten, but about one magnetic run in fifty ended in another state."}, "notes": ["A learned potential took the relaxation's first steps, and DFT finished it. No distortion of lower symmetry was looked for, except any that an order of spins or orbitals brings, so the crystal may be unstable against one.", "The hull is built from a list of measured and predicted phases of these elements, in the same method. Most of those were relaxed by a learned potential and then loosely by DFT, which in a few left the potential's cell as it was.", "In our tests the cohesive energies of 22 transition metals missed by 0.4 eV per atom on average, and a compound carries its elements' errors in proportion.", "The states at the Fermi level are averaged over about 0.1 eV.", "A label such as V1 counts that element's sites, in the structure's order.", "The formation energy is relative to bcc V, ferromagnetic fcc Co (lower in r²SCAN than its usual form) and ferromagnetic fcc Ni.", "Our list of phases has no other structure of this formula, so none was compared.", "r²SCAN puts the magnetic metals Cr, Fe and Co too low in energy beside many of their compounds, so one that has been made can seem unstable, most of all where that element is among its competing phases. In our tests, the formation energies of CoSb, Co₂P, Zr₂Co, HfCo₂, FeGe, FeSi and Cr₃Si lay about 0.1 to 0.2 eV per atom above measured ones, but those of Pt's alloys with Cr or Fe (CrPt₃, FePt, FePt₃ and Fe₃Pt) lay about as far below.", "r²SCAN can give a metal moments that are too large, or that the real one lacks, and can choose the wrong order."], "values": {"formation_energy_eV_per_atom": -0.017, "energy_above_hull_meV_per_atom": 83, "cohesive_energy_eV_per_atom": 4.71, "band_gap_eV": 0.0, "states_at_fermi_level_per_eV_per_atom": 0.84, "unenhanced_sommerfeld_coefficient_mJ_per_K2_per_mol_of_atoms": 1.99, "density_g_per_cm3": 8.79, "volume_Å3_per_atom": 10.9, "magnetic_order": "ferrimagnetic", "kind_of_order_is_decided_in_this_method": true, "net_moment_μB_per_formula_unit": 5.9, "dimensions_of_bonding": 3, "is_polar": true, "nearest_neighbours_Å": {"Co–Co": 2.41, "Co–Ni": 2.45, "V–Ni": 2.46}, "neighbours": {"V1": "4 Ni (2 at 2.46, 1 at 2.48 and 1 at 2.53 Å) and 8 Co at 2.47 to 2.54 Å [cuboctahedron]", "V2": "5 Ni at 2.46 to 2.54 Å and 7 Co at 2.48 to 2.53 Å [cuboctahedron]", "Co1, Co3 and Co7": "6 Co at 2.43 to 2.55 Å, 4 Ni at 2.46 to 2.53 Å and 2 V at 2.49 to 2.53 Å [cuboctahedron]", "Co2": "7 Co at 2.44 to 2.54 Å, 2 V at 2.47 and 2.49 Å and 3 Ni (1 at 2.48, 1 at 2.50 and 1 at 2.52 Å) [cuboctahedron]", "Co4": "8 Co at 2.44 to 2.55 Å, 2 Ni at 2.47 and 2.50 Å and 2 V at 2.52 and 2.54 Å [cuboctahedron]", "Co5": "6 Co at 2.41 to 2.54 Å, 3 V (1 at 2.47 and 2 at 2.48 Å) and 3 Ni (1 at 2.47, 1 at 2.52 and 1 at 2.54 Å) [cuboctahedron]", "Co6": "7 Co at 2.41 to 2.52 Å, 4 Ni (1 at 2.48, 2 at 2.49 and 1 at 2.52 Å) and 1 V at 2.53 Å [cuboctahedron]", "Co8": "8 Co at 2.44 to 2.50 Å, 3 Ni (1 at 2.45, 1 at 2.48 and 1 at 2.50 Å) and 1 V at 2.52 Å [cuboctahedron]", "Ni1": "2 V at 2.46 and 2.48 Å, 7 Co at 2.47 to 2.54 Å and 3 Ni (2 at 2.47 and 1 at 2.49 Å) [cuboctahedron]", "Ni2": "8 Co (1 at 2.46, 2 at 2.47 and 5 at 2.48 Å), 2 Ni at 2.47 Å and 2 V at 2.53 and 2.54 Å [cuboctahedron]", "Ni3": "6 Co at 2.46 to 2.52 Å, 4 Ni (3 at 2.47 and 1 at 2.50 Å) and 2 V at 2.48 and 2.50 Å [cuboctahedron]", "Ni4": "6 Co at 2.45 to 2.53 Å, 3 V (2 at 2.46 and 1 at 2.49 Å) and 3 Ni (1 at 2.47, 1 at 2.49 and 1 at 2.50 Å) [cuboctahedron]"}, "shortest_distances_of_other_pairs_Å": {"V–V": 3.41}, "lowest_mixture_of_other_formulas": [{"formula": "Co", "share_of_atoms": 0.524}, {"formula": "VNi3", "space_group": "I4/mmm", "share_of_atoms": 0.381, "formation_energy_eV_per_atom": -0.223, "structure_is_from": "the Materials Project"}, {"formula": "VCo", "space_group": "Pm-3m", "share_of_atoms": 0.095, "formation_energy_eV_per_atom": -0.155, "structure_is_from": "the Materials Project"}], "energy_above_that_mixture_meV_per_atom": 83}, "structure": {"cell": {"a": 4.947, "b": 5.61, "c": 6.099, "alpha": 111.97, "beta": 89.88, "gamma": 102.6}, "sites": [["V", "1a", 0, 0, 0], ["V", "1a", 0.4228, 0.7184, 0.5872], ["Co", "1a", 0.0645, 0.286, 0.438], ["Co", "1a", 0.1341, 0.5724, 0.8686], ["Co", "1a", 0.2165, 0.8625, 0.2917], ["Co", "1a", 0.3632, 0.4349, 0.1498], ["Co", "1a", 0.5, 0.0064, 0.0158], ["Co", "1a", 0.5746, 0.2872, 0.4323], ["Co", "1a", 0.6383, 0.5688, 0.8658], ["Co", "1a", 0.8586, 0.4351, 0.1518], ["Ni", "1a", 0.2816, 0.1444, 0.7193], ["Ni", "1a", 0.7138, 0.8594, 0.2934], ["Ni", "1a", 0.7817, 0.1455, 0.7205], ["Ni", "1a", 0.9257, 0.7165, 0.5755]], "relaxed_in": "r²SCAN", "before_relaxation": {"source": "a calculated one from the Alexandria database", "space_group": "P1", "cell": {"a": 4.99, "b": 5.595, "c": 6.129, "alpha": 111.47, "beta": 90.32, "gamma": 102.68}, "sites": [["V", "1a", 0, 0, 0], ["V", "1a", 0.4203, 0.7137, 0.5853], ["Co", "1a", 0.0652, 0.2875, 0.4337], ["Co", "1a", 0.1372, 0.5781, 0.8683], ["Co", "1a", 0.2124, 0.8626, 0.2913], ["Co", "1a", 0.3556, 0.4329, 0.1455], ["Co", "1a", 0.4977, 0.0032, 0.0096], ["Co", "1a", 0.5677, 0.2898, 0.4285], ["Co", "1a", 0.6377, 0.5703, 0.8621], ["Co", "1a", 0.8521, 0.4295, 0.1477], ["Ni", "1a", 0.2821, 0.1445, 0.7164], ["Ni", "1a", 0.71, 0.8586, 0.29], ["Ni", "1a", 0.7823, 0.1478, 0.718], ["Ni", "1a", 0.9233, 0.7142, 0.5729]]}}, "run_times": {"relaxation_and_ground_state": ["The learned potential PET-OMat, first guess at the structure, which DFT may not use (14 atoms): 8 s on 4 vCPUs (AMD EPYC).", "r²SCAN single point (14 atoms, 60 k-points, spin-polarised): 5.0 min on 4 vCPUs (Intel Xeon).", "r²SCAN single point (14 atoms, 324 k-points, spin-polarised, light settings): 5.0 min on 16 vCPUs (Intel Xeon).", "r²SCAN relaxation, 2 runs (14 atoms, 280 k-points, spin-polarised): 4.0 min (5 steps) and 4.7 min (9 steps) on 16 vCPUs (Intel Xeon).", "r²SCAN single point, 57 runs: from 23 s (14 atoms, 324 k-points, light settings) to 4.2 min (28 atoms, 162 k-points, spin-polarised, light settings) on 16 vCPUs, summing to 1.8 h.", "r²SCAN single point with band energies, 3 runs (14 atoms, 560 k-points, spin-polarised): from 3.2 min (bands at 247 k-points) to 3.5 min (bands at 248 k-points) on 16 vCPUs (Intel Xeon), summing to 10 min.", "Together these used 36 vCPU-hours."]}}